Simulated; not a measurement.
{"formula": "C10H8N2O2S", "space_group": "P-1", "property": "Bader charges", "method": {"name": "r²SCAN+rVV10, with Bader's analysis of the density", "program": "our DFT code", "known_error": "In our tests on over 100 crystals, our DFT code's and VASP's mean charges of an element differed by 0.01 e in the median, and by about 0.3 e at most, in perchlorates, where our DFT code's match a calculation with all the electrons."}, "notes": ["Sites are numbered by element in the order of the structure's list, and are given only where an element's atoms differ by 0.05 e or more.", "A Bader charge is not an oxidation state: in a salt it's usually smaller, and in an alloy it also counts how the atoms share the space.", "Our own script averages the atoms' charges, and gives any maximum of the density on a bond between two like atoms of a non-metal or metalloid to those atoms.", "The remaining notes are on the crystal's structure and ground state.", "In a crystal of molecules, the gap in r²SCAN+rVV10 was typically 35 to 45% narrower than by G₀W₀ in our tests."], "caution": "The crystal's structure or ground state is in some doubt; see the notes after the results.", "structure": {"cell": {"a": 4.902, "b": 6.329, "c": 15.121, "alpha": 97.62, "beta": 97.04, "gamma": 90.81}, "sites": [["C", "2i", 0.1012, 0.4787, 0.359], ["C", "2i", 0.0875, 0.2842, 0.3929], ["C", "2i", 0.1214, 0.8615, 0.6464], ["C", "2i", 0.0889, 0.4746, 0.7112], ["C", "2i", 0.2911, 0.2332, 0.4687], ["C", "2i", 0.3391, 1.0347, 0.1545], ["C", "2i", 0.3118, 0.8169, 0.7175], ["C", "2i", 0.297, 0.6212, 0.7509], ["C", "2i", 0.4994, 0.4325, 0.1742], ["C", "2i", 0.4734, 1.0185, 0.245], ["H", "2i", 0.1389, 0.015, 0.6228], ["H", "2i", 0.2646, 0.5952, 0.3864], ["H", "2i", 0.073, 0.3218, 0.7352], ["H", "2i", 0.2985, 0.4687, 0.1959], ["H", "2i", 0.2457, 0.3161, 0.5333], ["H", "2i", 0.2885, 0.0624, 0.4725], ["H", "2i", 0.5725, 0.5671, 0.1445], ["H", "2i", 0.4993, 0.2825, 0.4599], ["O", "2i", 0.2938, 0.8377, 0.9471], ["O", "2i", 0.4127, 0.8735, 0.2865], ["N", "2i", 0.0147, 0.2407, 0.8986], ["N", "2i", 0.1482, 0.8885, 0.1224], ["S", "2i", 0.4321, 0.2173, 0.0815]], "relaxed_in": "r²SCAN+rVV10", "starting_structure": "a measured one from the Crystallography Open Database"}, "values": {"mean_charges_e": {"C": 0.1, "H": 0.06, "O": -1.26, "N": -0.2, "S": 1.45}, "charges_of_unlike_sites_e": {"C1": -0.05, "C2": 0.0, "C3": -0.03, "C4": -0.03, "C5": -0.02, "C6": 0.25, "C7": -0.04, "C8": 0.0, "C9": -0.14, "C10": 1.05, "H1": 0.08, "H2": 0.07, "H3": 0.07, "H4": 0.1, "H5": 0.04, "H6": 0.03, "H7": 0.08, "H8": 0.03, "O1": -1.32, "O2": -1.2, "N1": 0.16, "N2": -0.57}, "mean_basin_volumes_Å3": {"C": 9.8, "H": 6.4, "O": 17.8, "N": 14.2, "S": 15.8}}, "ground_state": {"method": "r²SCAN+rVV10", "program": "our DFT code", "energy_above_hull_meV_per_atom": 334, "magnetic_order": "none"}, "notes_on_the_results": {"notes": ["The remaining notes are on the crystal's structure and ground state.", "The crystal's relaxation moved far from the starting structure.", "Its cell's b ends 10% shorter than in the measured structure from which it began. The calculation leaves out thermal and zero-point expansion."]}, "run_times": {"this_property": ["Our DFT code, r²SCAN+rVV10 single point with Bader charges (46 atoms, 84 k-points): 35 s on 16 vCPUs (AMD EPYC)."]}}